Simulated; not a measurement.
{"formula": "Ta6SnSb", "space_group": "Pm-3", "property": "surface energy and work function", "of": {"face": "(1 1 0)", "termination": "half a plane of SnSb, with 2 Ta at 0.93 Å beneath it as cut"}, "method": {"name": "r²SCAN on a slab", "program": "dft", "known_error": "In our r²SCAN tests, work functions were 0.2 eV too low on average and up to 0.7 (37 faces of 16 crystals), and five elements' mean surface energies within 21% of measurement; compounds' are untested."}, "notes": ["The surface stress is rough: in our test on one face of a metal, it went from 0.8 to 1.9 N/m with the mesh and the thickness.", "The cut leaves half of one plane on each side, and a face that ends in a whole plane can have very different values.", "The cut breaks 25.3 Ta–Ta (2.63 to 3.23 Å), 15.2 Ta–Sb (2.95 Å) and 15.2 Ta–Sn (2.96 Å) bonds per nm², for the two new faces together.", "The slab is bare and stoichiometric. A learned potential (PET-OMat) chose its cut and starting positions, from which r²SCAN relaxed it. A reconstruction may have been missed, and no other thickness was tried.", "The values leave out spin–orbit coupling."], "structure": {"cell": {"a": 5.282}, "sites": [["Ta", "6f", 0.2511, 0, 0.5], ["Sn", "1a", 0, 0, 0], ["Sb", "1b", 0.5, 0.5, 0.5]], "relaxed_in": "r²SCAN", "starting_structure": "a calculated one from the Open Quantum Materials Database", "slab": {"atoms": 48, "thickness_A": 11.2, "surface_cell": {"a": 7.47, "b": 10.56, "gamma": 90.0}}}, "values": {"surface_energy_J_per_m2": 2.19, "work_function_eV": 4.26, "tensile_surface_stress_averaged_over_directions_N_per_m": 3.3, "outer_atoms_move_out_from_slab_middle_A": {"Sn": -0.06, "Sb": -0.1}}, "ground_state": {"method": "r²SCAN", "program": "dft", "energy_above_hull_meV_per_atom": 0, "magnetic_order": "none"}, "notes_on_the_results": {"notes": ["Another cut of this face gives 2.16 J/m², as the mean of its two sides."]}, "run_times": {"this_property": ["The learned potential PET-OMat, first guess at the structure, which DFT may not use (8 atoms): 11 s on 4 vCPUs (AMD EPYC).", "The learned potential PET-OMat, screening and relaxations of candidate slabs, 3 runs (at most 112 atoms): from 54 s (1 face) to 98 s (9 faces) on 16 vCPUs (AMD EPYC), summing to 3.5 min.", "r²SCAN relaxation in a fixed cell, 5 runs (cell with vacuum): from 49 s (24 atoms, 35 k-points, 5 steps) to 3.8 min (48 atoms, 20 k-points, 9 steps) on 16 vCPUs (Intel Xeon), summing to 8.0 min.", "r²SCAN single point, 7 runs: from 33 s (16 atoms, 858 k-points) to 2.8 min (48 atoms, 66 k-points, cell with vacuum) on 16 vCPUs (Intel Xeon), summing to 10 min.", "r²SCAN single point, 3 runs (8 atoms): from 50 s (1,573 k-points) to 2.3 min (1,488 k-points) on 4 vCPUs (Intel Xeon), summing to 4.5 min.", "Together these used 6.1 vCPU-hours.", "These runs were for 5 cuts of its faces together."]}}